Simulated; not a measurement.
{"material": "amorphous Co₇₃Nb₁₆Si₁₁", "nominal_atomic_percent": {"Co": 73.0, "Nb": 16.0, "Si": 11.0}, "how_its_cells_were_made": "The learned potential PET-OMat-S 1.0 cooled 4 melts of about 100 atoms (starting temperature 1900 to 2200 K) at 21 to 24 K/ps, with its pressure corrected to DFT's, to 45% of their starting temperature, and then to 300 K in a few ps. VASP, in r²SCAN at one k-point, with collinear spin from a ferromagnetic start, then relaxed each glass's atoms and volume at 0 K. So fast a quench leaves more disorder than a real glass has, and the composition may really crystallise or unmix.", "cell": "Number 3 of 4. One cell's values scatter about the glass's.", "atoms_in_the_cell": {"Co": 72, "Nb": 16, "Si": 11}, "structure": {"method": "A learned potential's quench, relaxed in r²SCAN by VASP.", "cubic_cell_side_angstrom": 10.602, "positions_angstrom": {"Co": [[5.83, 4.3, 10.29], [0.47, 6.24, 7.87], [3.23, 7.11, 1.48], [10.47, 9.02, 0.25], [4.08, 10.32, 6.37], [8.98, 6.88, 3.95], [1.32, 9.67, 9.23], [0.55, 2.02, 9.05], [0.68, 5.41, 3.75], [2.36, 3.53, 8.58], [4.66, 6.93, 3.34], [8.36, 4.4, 10.4], [0.54, 3.19, 2.42], [9.87, 1.86, 6.98], [2.25, 9.6, 0.83], [4.21, 6.31, 5.98], [6.21, 2.35, 8.72], [6.89, 4.38, 1.92], [8.61, 5.78, 6.43], [9.64, 0.14, 9.06], [7.26, 0.62, 2.99], [6.55, 8.77, 3.3], [1.97, 2.9, 0.57], [8.73, 2.53, 9.0], [10.24, 4.06, 7.54], [6.94, 6.45, 2.83], [3.26, 4.86, 10.51], [7.92, 3.37, 6.74], [4.68, 4.15, 8.05], [0.22, 8.98, 5.03], [0.61, 0.74, 0.54], [2.6, 1.01, 9.8], [4.43, 8.55, 4.84], [4.58, 9.55, 2.07], [9.91, 6.74, 0.05], [6.12, 5.03, 6.35], [2.32, 7.21, 4.45], [8.45, 8.02, 1.74], [8.56, 8.17, 5.84], [1.23, 5.51, 1.28], [2.85, 5.79, 8.2], [1.83, 3.19, 4.35], [8.66, 2.94, 2.99], [2.32, 9.92, 4.82], [8.25, 1.66, 5.0], [7.56, 4.67, 4.48], [6.55, 7.06, 5.17], [3.81, 3.79, 5.87], [8.26, 8.56, 10.02], [4.24, 2.59, 3.82], [7.09, 4.7, 8.41], [5.28, 8.37, 7.06], [8.85, 10.48, 0.84], [7.76, 1.08, 7.38], [9.37, 10.32, 6.3], [5.26, 4.81, 4.09], [5.64, 0.14, 7.97], [7.67, 9.37, 7.8], [7.14, 7.13, 7.81], [8.95, 9.59, 3.71], [9.75, 2.53, 0.62], [7.33, 0.34, 9.6], [4.55, 3.23, 1.48], [7.27, 6.41, 10.53], [5.87, 7.76, 1.14], [3.62, 9.63, 8.62], [3.77, 1.77, 7.67], [4.84, 0.44, 10.46], [4.79, 0.2, 4.17], [0.64, 10.08, 2.68], [6.0, 8.88, 9.42], [1.45, 2.7, 6.69]], "Nb": [[2.38, 8.03, 6.87], [2.95, 4.74, 2.83], [9.9, 3.91, 4.97], [0.34, 4.48, 9.93], [1.86, 5.15, 6.03], [4.9, 6.58, 9.16], [9.32, 5.13, 2.03], [2.56, 1.17, 2.51], [0.33, 1.07, 4.67], [5.74, 2.16, 5.96], [1.39, 0.2, 7.15], [7.2, 2.19, 0.71], [1.81, 7.25, 9.95], [10.09, 8.37, 7.93], [0.46, 7.59, 2.41], [6.82, 10.01, 5.48]], "Si": [[6.47, 2.74, 3.43], [8.96, 5.98, 8.76], [5.06, 5.62, 1.34], [3.0, 1.5, 5.35], [2.7, 8.88, 2.95], [0.03, 6.81, 5.56], [4.2, 2.7, 9.91], [9.61, 1.07, 2.49], [4.09, 8.67, 0.01], [5.17, 1.14, 2.09], [6.7, 9.91, 1.06]]}}, "density": {"method": "The volume that VASP's r²SCAN gave after the learned potential's quench.", "known_error": "Against 31 measured amorphous metals it was 3% high on average, and its root-mean-square error in a change was 9%.", "g_per_cm3": 8.41}}